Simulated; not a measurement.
{"formula": "LaIrAsF", "space_group": "P4/nmm", "property": "Mössbauer parameters", "of": {"nucleus": "193Ir"}, "method": {"name": "r²SCAN", "program": "dft", "known_error": "These runs use's own PAW data, which differ from the ground state's."}, "notes": ["Spin–orbit coupling is left out, which can move the gradients at and beside Ir. In our tests it moved some heavy elements' by next to nothing, and Bi's in Bi₂Se₃ by over half."], "caution": "The crystal's structure or ground state is in some doubt; see the notes after the results.", "structure": {"origin_choice": 2, "cell": {"a": 4.062, "c": 8.641}, "sites": [["La", "2c", 0.25, 0.25, 0.3123], ["Ir", "2a", 0.75, 0.25, 0], ["As", "2c", 0.25, 0.25, 0.8334], ["F", "2b", 0.75, 0.25, 0.5]], "relaxed_in": "r²SCAN", "starting_structure": "a calculated one from the Alexandria database"}, "values": {"sites": {"Ir": {"isomer_shift_mm_per_s": -0.85, "quadrupole_splitting_mm_per_s": -1.31, "Vzz_1e21_V_per_m2": -8.52, "asymmetry": 0, "Vzz_axis": "along c"}}}, "ground_state": {"method": "r²SCAN", "program": "dft", "energy_above_hull_meV_per_atom": 50, "magnetic_order": "none"}, "notes_on_the_results": {"notes": ["The parameters are for atoms at rest. Velocities are for the γ ray of 73 keV. The splitting has the sign of eQVzz, for the ground level's tabulated quadrupole moment Q of +751 mb (Stone, IAEA, INDC(NDS)-0833, 2021).", "By Löwdin's projections in the DFT code, Ir's d orbitals hold 8.04 electrons, and dxy + dx²−y² − (dxz + dyz)/2 − dz² is −0.06, with z along the axis of Vzz. These counts move charge from anions to cations, so they compare only between sites with like neighbours, and to about 0.03 electron. A positive imbalance makes Vzz more positive, but uneven p orbitals, which aren't counted, often outweigh it.", "The isomer shift is against Ir metal, from the density at the nucleus by a straight line that is fitted to the measured shifts of 7 sites. So few sites make the known error itself unsure, and five of them are complex ions, which we calculated in salts of our own choice.", "The remaining notes are on the crystal's structure and ground state.", "The ground state's bands, in r²SCAN, touch or overlap only slightly, and that functional can close a real gap."]}, "run_times": {"this_property": ["r²SCAN single point with electric field gradients (8 atoms, 2,700 k-points): 64 s on 4 vCPUs (Intel Xeon).", "r²SCAN single point with electric field gradients on a coarser k-mesh as a check (8 atoms, 1,210 k-points): 18 s on 4 vCPUs (Intel Xeon).", "r²SCAN single point (8 atoms, 576 k-points): 27 s on 4 vCPUs (AMD EPYC).", "Together these used 7.3 vCPU-minutes."]}}